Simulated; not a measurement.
{"fragment": "SiH4", "formula": "SiH4", "covered_by": "O*, 9 in the cell, or 7.3 a nm²", "face": "tetragonal MoSi₂(112)", "about": "Part of a network of reactions for the thermal atomic layer deposition of MoSi2 on itself. The slab was cut from the crystal at rev-vdW-DF2's lattice (a = 3.215, c = 7.867 Å), and is 8.3 Å thick, with its lowest 57% of atoms held and Si outermost. In rev-vdW-DF2 it had the lowest surface energy of 19 endings of 9 low-index faces that aren't polar, each in its smallest cell, at chemical potentials midway between those of the film's equilibria with its two neighbouring solids. In rev-vdW-DF2's tests of this slab with Cl, CO and an adatom, a finer k-mesh than the energies' moved an energy of adsorption by up to 0.02 eV (1.8%), a wider cell (where the site was the same) by 0.03 eV (2.3%), and more held layers by 0.09 eV (7.4%), where the percentages are of those energies' mean size. Its outer atoms shift off their symmetric places, in patterns that lie within 0.02 eV a cell of one another. The film is taken to be this form of the crystal, though it may grow in another, or be amorphous.", "method": "Plane-wave PAW DFT in our DFT code. rev-vdW-DF2 made the structures and vibrations, from starts that learned potentials proposed, and r²SCAN+rVV10, optB88-vdW and RPBE are single points on those structures. optB88-vdW is close kin to rev-vdW-DF2, so their agreement shows little. RPBE has no dispersion, so it binds large fragments too weakly, to the slab and to each other. A star marks what is adsorbed. Energies are electronic, with no zero-point energy unless they say so. PET-MAD ran with D3 dispersion. The slab is Mo24Si60, with its lowest 48 atoms held, in a cell of 1.24 nm² by 25 Å, with a dipole correction. Its k-mesh is 2×2 shifted for structures and 3×3 for energies, which are extrapolated from a Gaussian smearing of 0.2 eV. Each energy had a search for lower electronic states. rev-vdW-DF2's also tested for a magnet, and the other methods have spin only where it found one. In a bond or a structure the slab's atoms are marked (s) and the layer's (l), and z is from the slab's highest atom under the layer alone. Atoms count as bonded within 1.22 times the sum of their covalent radii plus 0.1 Å, and hollows of different stacking aren't told apart. Wavenumbers are with the slab held still, so by the reduced mass the stretch of a bond to one of its atoms is too low, by up to about half where that atom is much the lighter. The layer is held still too, so the stretch of a heavy atom's bond to one of its light atoms can be several times too low. The layer's copies are spectators, and whatever the equation names is added to them. Every structure has that same count, which stay whole on the slab but are arranged anew, and its energy is taken against the layer alone, as its own search arranged it, which needn't be the lowest way. What is added can squeeze the spectators into the rest of a small cell, which can cost more than on a wide face at this coverage. Only a metal atom that is added, bare or in a complex, may bond to spectators, and not if one of its ligands is their like. Any other bond to one counts as another species, and so as another step. Whether such a layer would form, or last at a process's temperature, isn't tested here.", "the_layer_alone_in_rev-vdW-DF2": {"copies_by_their_bonds": {"O to 1 Mo and 2 Si": 5, "O to 2 Si": 4}, "it_rebuilds_the_face": "It moves atoms of the slab by up to about 1.4 Å."}, "known_errors": ["Against 9 binding energies of H, O and small molecules on Ru, Rh and Ir, derived from measurements, the mean absolute error was 0.33 eV (29% of the mean size) in rev-vdW-DF2, 0.49 (43%) in r²SCAN+rVV10, 0.33 (29%) in optB88-vdW and 0.29 (25%) in RPBE. In rev-vdW-DF2, all of them were too strong. RPBE's error is mostly that of NH₃ and two alkanes, which it binds too weakly or not at all. In rev-vdW-DF2, 7 differences between them of over 0.2 eV (0.61 on average) were 25% off, and 100% had the right sign. So rev-vdW-DF2 missed our pass mark (0.2 eV and 25%, with differences under 50% off and 85% right in sign). Trends between faces are barely tested. No measured case had a halogen, a precursor or a large ligand, or was on Mo or a compound.", "That check is of clean faces. Among spectators only two values were checked, water's binding among O on Ru and CO's barrier to burning among O on Rh (with 0.44 of a layer, against the measured 0.5), and the mean absolute error was 0.18 eV (20% of the mean size) in rev-vdW-DF2, 0.33 (37%) in r²SCAN+rVV10, 0.18 (21%) in optB88-vdW and 0.27 (30%) in RPBE. These are too few for a pass.", "A lower arrangement may exist. A fragment that is no step's reactant has seldom had such a start.", "Of 161 random states and tops on covered faces, a search twice as long from another seed found one lower by over 0.1 eV for 29 (18%), by 1.12 eV at most, and only a higher one for 25. It found one for 1 of the 2 that had none.", "In 14 random cases with no spin in the narrower cells, VASP's r²SCAN+rVV10 gave the saddles' heights over their two ends within 0.008 eV of this program's on average (1.0% of their mean size), and 0.04 eV at worst."], "search": "The learned potential PET-MAD relaxed 56 starts, and then 64 changes to the lowest. The starts brought the free molecule down onto the layer or into a hole in it, or took its poses from the clean face, so a lower form may lie behind a barrier. Some were set aside, as it bonded to a spectator (1 start). Another learned potential relaxed the lowest again. DFT relaxed 6 of the proposed structures.", "reaction": "SiH4(g) → SiH4*", "its_energy_eV": {"covered": {"rev-vdW-DF2": -0.3, "r²SCAN+rVV10": -0.31, "optB88-vdW": -0.35, "RPBE": 0.09, "range": "0.44 eV, 168% of their mean size (0.05 eV without RPBE)", "signs": "differ, but only by RPBE's"}, "clean": {"rev-vdW-DF2": -0.23, "r²SCAN+rVV10": -0.22, "optB88-vdW": -0.28, "RPBE": 0.1}}, "rise_from_the_clean_face_eV": {"rev-vdW-DF2": -0.08, "r²SCAN+rVV10": -0.09, "optB88-vdW": -0.07, "RPBE": -0.01, "range": "0.08 eV, of values near zero (0.02 eV without RPBE)", "signs": "too near zero to tell"}, "in_rev-vdW-DF2": {"bonded": "no bond to the slab", "bonded_on_the_clean_face": "no bond to the slab", "bonds_to_the_slab_Å": "none, and the nearest contact is 2.31 Å", "own_bonds_Å": {"Si1–H2": 1.49, "Si1–H3": 1.49, "Si1–H4": 1.51, "Si1–H5": 1.49}, "bader_charge_e": 0.03, "bader_charges_e": {"Si1": 2.61, "H2": -0.64, "H3": -0.64, "H4": -0.65, "H5": -0.65}, "work_function_eV": {"the_layer_alone": 5.07, "with_it": 4.79}, "wavenumbers_cm-1": "36 53 74 128 180 203 831 865 872 920 923 2005 2161 2178 2203", "to_the_nearest_spectators_Å": ["H3–O(l) 2.99", "H5–O(l) 3.68", "H4–O(l) 4.18"], "structure_Å": "Si1 0.00 0.00 2.40; H2 -0.24 -0.44 3.80; H3 0.21 1.47 2.32; H4 -1.23 -0.34 1.59; H5 1.15 -0.74 1.80; O(l) -0.04 3.21 -0.10; O(l) 2.23 -4.10 0.77; O(l) -4.41 1.69 -0.22"}, "notes_on_the_results": {"doubts": ["SiH4*, with the layer, moves an atom of the slab by about 1.55 Å, so it doesn't simply lie on the face as that was cut."]}, "run_times": ["a search for a fragment's layers with the learned potential PET-MAD (105 atoms): 2,355 s on 16 vCPUs (AMD EPYC).", "anneals by molecular dynamics, and relaxations with a learned potential, and not DFT (93 atoms): 99 s on one shared H100.", "relaxations with a learned potential, and not DFT, 2 runs (93 to 98 atoms): 1 to 2 s each on one shared H100.", "rev-vdW-DF2 relaxation of a slab in our DFT code, 11 runs (93 to 98 atoms): 51 to 770 s each on 16 vCPUs (AMD EPYC, Intel Xeon).", "rev-vdW-DF2 single point on a slab in our DFT code, with a search for lower electronic states, 5 runs (93 to 98 atoms): 19 to 373 s each on 16 vCPUs (AMD EPYC, Intel Xeon).", "a search for a fragment's poses with the learned potential PET-MAD (89 atoms): 135 s on 16 vCPUs (AMD EPYC).", "a search for a fragment's poses among spectators with the learned potential PET-MAD (98 atoms): 523 s on 16 vCPUs (AMD EPYC).", "r²SCAN+rVV10 single point on a slab in our DFT code, with a search for lower electronic states, 3 runs (93 to 98 atoms): 140 to 306 s each on 16 vCPUs (AMD EPYC, Intel Xeon).", "optB88-vdW single point on a slab in our DFT code, with a search for lower electronic states, 3 runs (93 to 98 atoms): 36 to 84 s each on 16 vCPUs (AMD EPYC, Intel Xeon).", "RPBE single point on a slab in our DFT code, with a search for lower electronic states, 3 runs (93 to 98 atoms): 26 to 44 s each on 16 vCPUs (AMD EPYC, Intel Xeon).", "rev-vdW-DF2 force constants of an adsorbate by finite differences in our DFT code (98 atoms): 421 s on 16 vCPUs (AMD EPYC)."]}